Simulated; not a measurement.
{"formula": "Ca4GeN4", "space_group": "P2_1/c", "property": "point defect", "of": {"defect": "O on N's site", "site": ["N", "4e", 0.0884, 0.7466, 0.5144]}, "method": {"name": "r²SCAN supercell at one k-point, searched from several starting structures in PBEsol, corrected for its size, and set against HSE06's band edges", "program": "VASP 6.6.1, with our DFT code for the band edges and the permittivity, and pydefect 0.10.1 for the correction"}, "notes": ["The remaining notes are on the crystal's structure and ground state.", "The gap in r²SCAN is typically 20 to 30% too narrow, by our tests."], "caution": "Some of these results are doubtful; see the notes after them.", "structure": {"cell": {"a": 9.232, "b": 6.027, "c": 11.107, "beta": 116.35}, "sites": [["Ca", "4e", 0.0476, 0.0766, 0.3793], ["Ca", "4e", 0.155, 0.0837, 0.1547], ["Ca", "4e", 0.3533, 0.656, 0.2303], ["Ca", "4e", 0.4222, 0.2443, 0.4557], ["Ge", "4e", 0.2304, 0.6405, 0.4473], ["N", "4e", 0.0884, 0.7466, 0.5144], ["N", "4e", 0.1643, 0.0846, 0.8135], ["N", "4e", 0.3024, 0.612, 0.8839], ["N", "4e", 0.4036, 0.5188, 0.6096]], "relaxed_in": "r²SCAN", "starting_structure": "a measured one from the Crystallography Open Database"}, "values": {"host_band_gap_eV": 2.46, "stable_charges": [1, 0], "transition_levels": [{"charges": "+1/0", "above_valence_band_eV": 2.43, "below_conduction_band_eV": 0.02, "kind": "shallow donor"}], "formation_energy_with_fermi_level_at_valence_band_top_eV": {"+1": -0.75, "0": 1.68, "-1": 4.48}, "formation_energy_with_fermi_level_in_mid_gap_eV": 0.48, "growth_for_these_energies": {"favours_the_defect": "most", "chemical_potentials_from_elements_at_0_K_eV": {"O": -5.44, "N": -1.03}, "in_equilibrium_with": ["solid Ca₃GeN₃ from OQMD", "solid CaO from the Materials Project"]}}, "ground_state": {"method": "r²SCAN", "program": "our DFT code", "energy_above_hull_meV_per_atom": 0, "magnetic_order": "none"}, "notes_on_the_results": {"notes": ["Charges from +1 to −1 were calculated, in a supercell of 72 atoms whose images lie 11.0 Å apart. There, at one mean-value k-point, away from Γ, VASP relaxed 13 defect structures with PBEsol, and then, with r²SCAN, the best at each charge that the defect held. A relaxation stops, often at its first step in the second functional, once it is predicted to gain under 4 meV more in the first or 8 meV in the second, and that gain is counted. One that runs out of steps may have up to 50 meV left. The size correction (after Kumagai and Oba) uses a static permittivity of 13.9 to 17.0 by axis. Of three sites it is on the one that is lowest at a charge of +1, by 0.05 and 0.10 eV in PBEsol. Its other charges were started only there, and on another site its levels may differ. Of the four sites that N has, only three were calculated.", "Aligned by the mean electrostatic potential, HSE06's valence-band top lies 0.52 eV below r²SCAN's, and its conduction-band bottom 0.10 eV above r²SCAN's, whose gap is 1.84 eV with the supercell's settings. Unless it is said below, a deep level stays put while those edges move, so its depth changes by that edge's shift.", "The level (+1/0) is shallow: no deeper state of its electron was found by a search that began in PBEsol, and a hydrogen-like model with a calculated band mass of 0.39 free-electron masses binds it by roughly 0.024 eV. No negative state was found to be stable in the gap (though the crossing (+1/−1) lies only 0.16 eV inside the conduction band).", "At a charge of +1, it has 1 Ge at 1.94 Å and 5 Ca at 2.38 to 2.69 Å, where N had 1 Ge at 1.88 Å and 5 Ca at 2.33 to 2.62 Å.", "At a charge of −1 it or the atoms near it can rearrange, but the best such structure that was found misses being stable by 0.34 eV where it comes nearest: it has 5 Ca at 2.12 to 2.53 Å, where N had 1 Ge at 1.88 Å and 5 Ca at 2.33 to 2.62 Å (of which 1 Ge is now 2.60 Å away), and lies 0.5 Å off the site, and one N atom has moved 0.7 Å away from the defect's site.", "At a charge of −1 the extra electrons spread widely from each of the search's usual starting structures that settled in PBEsol, whose conduction band lies too low. So four distorted starting structures were relaxed again at a k-point where that band lies 0.43 eV higher. The lowest structure that kept those electrons localised was relaxed in r²SCAN at the usual k-point, and kept them there too.", "N₂ and O₂ are taken as no richer than at 1000 K and 1 bar, and all else is at 0 K. With the Fermi level less than 0.75 eV above the valence-band top its energy is below zero, so it would form until it had pushed the Fermi level back.", "Only the nearest neighbours are listed, so longer bonds may be left out. HSE06 often makes so wide a gap too narrow, by a few tenths of an eV or, in the widest, by over 2 eV, so levels may lie further from one edge or both than is given, and one just inside the true gap may be missed. The edges' error also passes into the formation energies of charged states, and of those with a shallow or localised carrier."], "on_the_method": {"known_error": "Twenty donors' levels were 0.15 eV from measured ones on average, but the seven deeper than 0.1 eV were 0.4 off and the worst 1.4; formation energies were 0.5 eV off for Schottky and Frenkel pairs, nearly all in halides, and a like calculation of neutral oxygen vacancies was 0.8 eV off."}}, "run_times": {"this_property": ["Our DFT code, r²SCAN single point (36 atoms, 16 k-points): 25 s on 4 vCPUs (Intel Xeon 6975P-C).", "Our DFT code, HSE06 single point (36 atoms, 16 k-points): 2.5 min on 32 vCPUs (Intel Xeon).", "Our DFT code, r²SCAN single point with band energies (36 atoms, 50 k-points, bands at 4 k-points): 47 s on 4 vCPUs (Intel Xeon 6975P-C).", "Our DFT code, r²SCAN DFPT Γ-point phonons, permittivity and Born charges with their ground state (36 atoms, 36 k-points, further k-points of its own for the field's response): 10 s on one H100 GPU.", "pydefect, finite-size charge corrections, 13 runs: 2 to 3 s each on 4 vCPUs, summing to 28 s.", "Its runs, timed or not, include those on the perfect crystal, and any on an element, but not those behind its hull of competing phases."]}}